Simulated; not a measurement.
{"formula": "Y2Mg2Fe", "space_group": "I4/mmm", "property": "orbital make-up of the electronic states", "method": {"name": "r²SCAN, with Löwdin's projections of the states", "program": "our DFT code", "known_error": "In our tests on 61 crystals, our DFT code and VASP agreed within 0.05 eV on a centre and 1 point on a share nine times in ten, but another choice of orbitals often changes a share by 10 to 60% of itself, and typically moves a centre by 0.1 eV, or by 0.3 for an early metal's d and 0.7 for a metal's p."}, "notes": ["Our DFT code projects the states on free atoms' orbitals, made orthogonal by Löwdin's method, and our own script averages over energy, so counts and shares are approximate.", "A shell's centre is the mean energy of the middle 80% of its filled states, over all its element's atoms, and its marks are the means around their 10% and 90% points. Its count includes its share of the bonds, so a formally empty shell has one too.", "Energies are from the Fermi level, and states are counted down to −12 eV, or −17 for Y 4d. A shell may have gaps between its marks, so its centre is a mean and needn't be a level. Weight in a distant band can pull a mark far out, and the centre too.", "Densities of states are of both spins, and are converged to about 5%, except beside narrow peaks and in dips. Those at the Fermi level are averaged over about 0.1 eV, so beside a steep edge they take in its tail.", "The rest of the states lies in shells that aren't named, such as most elements' outer s, or in no orbital, as between the atoms. Most metals' empty p shells aren't projected on, so their neighbours' counts and shares take in part of that weight.", "The d shell of Y is wide enough to take in part of the neighbours' states, so its weight in the filled states and at the Fermi level can be too high.", "The remaining notes are on the crystal's structure and ground state.", "r²SCAN puts the magnetic metals Cr, Fe and Co too low in energy beside many of their compounds, so one that has been made can seem unstable, most of all where that element is among its competing phases.", "r²SCAN can give a metal moments that are too large, or that the real one lacks, and can choose the wrong order."], "structure": {"cell": {"a": 3.452, "c": 20.279}, "sites": [["Y", "4e", 0, 0, 0.4148], ["Mg", "4e", 0, 0, 0.2034], ["Fe", "2a", 0, 0, 0]], "relaxed_in": "r²SCAN", "starting_structure": "a guess, made by putting other elements into a known structure and scaling its cell"}, "values": {"filled_shells": {"Y 4d": {"electrons_per_atom": 2.4, "centre_eV": -1.42, "lower_mark_eV": -3.1, "upper_mark_eV": -0.3}, "Fe 3d": {"electrons_per_atom": 6.7, "centre_eV": -2.16, "lower_mark_eV": -3.3, "upper_mark_eV": -0.4}}, "states_at_the_fermi_level_per_eV_per_atom": 0.69, "mean_states_per_eV_per_atom_in_ranges_from_the_fermi_level": {"−1.5 to 0 eV": 0.88, "−0.3 to 0 eV": 0.87, "0 to 0.3 eV": 0.49, "0 to 1.5 eV": 0.76}, "shares_at_the_fermi_level_percent": {"Fe 3d": 41, "Y 4d": 33, "the rest": 26}, "states_at_the_fermi_level_per_eV_per_atom_of_its_element": {"Y 4d": 0.58, "Fe 3d": 1.4}}, "ground_state": {"method": "r²SCAN", "program": "our DFT code", "energy_above_hull_meV_per_atom": 112, "magnetic_order": "antiferromagnetic"}, "notes_on_the_results": {"notes": ["Within 1.5 eV of the Fermi level the density of states, per eV and atom and averaged over about 0.1 eV, is highest (1.14) at +0.80 eV. It stays above half of that from +0.43 to +1.23 eV. Within 1.5 eV of the Fermi level it is lowest (0.40) at +0.25 eV."]}, "run_times": {"this_property": ["Our DFT code, r²SCAN single point with density of states, 2 runs (10 atoms, 1,444-point k-mesh for the density of states, spin-polarised): 78 s (300 k-points) and 8.2 min (768 k-points) on 16 vCPUs (Intel Xeon)."]}}